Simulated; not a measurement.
{"formula": "TaFe4Ni15", "space_group": "P4/mmm", "property": "Bader charges", "method": {"name": "r²SCAN, with Bader's analysis of the density", "program": "our DFT code", "known_error": "In our tests on over 100 crystals, our DFT code's and VASP's mean charges of an element differed by 0.01 e in the median, and by about 0.3 e at most, in perchlorates, where our DFT code's match a calculation with all the electrons."}, "notes": ["Sites are numbered by element in the order of the structure's list, and are given only where an element's atoms differ by 0.05 e or more.", "A Bader charge is not an oxidation state: in a salt it's usually smaller, and in an alloy it also counts how the atoms share the space.", "Our own script averages the atoms' charges, and gives any maximum of the density on a bond between two like atoms of a non-metal or metalloid to those atoms.", "Electrons between the atoms, as in an electride, count as an atom's unless the density has a maximum there.", "The values leave out spin–orbit coupling.", "The remaining notes are on the crystal's structure and ground state.", "r²SCAN puts the magnetic metals Cr, Fe and Co too low in energy beside many of their compounds, so one that has been made can seem unstable, most of all where that element is among its competing phases.", "r²SCAN can give a metal moments that are too large, or that the real one lacks, and can choose the wrong order."], "caution": "The crystal's structure or ground state is in some doubt; see the notes after the results.", "structure": {"cell": {"a": 3.546, "c": 17.653}, "sites": [["Ta", "1a", 0, 0, 0], ["Fe", "2g", 0, 0, 0.2059], ["Fe", "2g", 0, 0, 0.4016], ["Ni", "1c", 0.5, 0.5, 0], ["Ni", "2e", 0, 0.5, 0.5], ["Ni", "2h", 0.5, 0.5, 0.2034], ["Ni", "2h", 0.5, 0.5, 0.4013], ["Ni", "4i", 0, 0.5, 0.1047], ["Ni", "4i", 0, 0.5, 0.3028]], "relaxed_in": "r²SCAN", "starting_structure": "a calculated one from the Alexandria database"}, "values": {"mean_charges_e": {"Ta": 1.35, "Fe": 0.53, "Ni": -0.23}, "charges_of_unlike_sites_e": {"Ni1": -0.48, "Ni2": -0.18, "Ni3": -0.17, "Ni4": -0.17, "Ni5": -0.31, "Ni6": -0.18}, "mean_basin_volumes_Å3": {"Ta": 12.1, "Fe": 10.2, "Ni": 11.3}}, "ground_state": {"method": "r²SCAN", "program": "our DFT code", "energy_above_hull_meV_per_atom": 16, "magnetic_order": "antiferromagnetic", "kind_of_order_is_decided_in_this_method": false}, "notes_on_the_results": {"notes": ["The remaining notes are on the crystal's structure and ground state.", "The magnetic order is undecided, since the lowest states are too close to rank with confidence."]}, "run_times": {"this_property": ["Our DFT code, r²SCAN single point with Bader charges (40 atoms, 484 k-points, spin-polarised): 6.5 min on 16 vCPUs (AMD EPYC)."]}}